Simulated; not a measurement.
{"formula": "Ag2CO3", "space_group": "P2_1/m", "property": "Bader charges", "method": {"name": "r²SCAN, with Bader's analysis of the density", "program": "our DFT code", "known_error": "In our tests on over 100 crystals, our DFT code's and VASP's mean charges of an element differed by 0.01 e in the median, and by about 0.3 e at most, in perchlorates, where our DFT code's match a calculation with all the electrons."}, "notes": ["A Bader charge is not an oxidation state: in a salt it's usually smaller, and in an alloy it also counts how the atoms share the space.", "Our own script averages the atoms' charges, and gives any maximum of the density on a bond between two like atoms of a non-metal or metalloid to those atoms.", "The remaining notes are on the crystal's structure and ground state.", "r²SCAN puts Cu's and Ag's filled d levels too high, so such a compound's gap is typically 0.8 to 1.5 eV too narrow, and can close."], "values": {"mean_charges_e": {"Ag": 0.67, "C": 2.35, "O": -1.23}, "mean_basin_volumes_Å3": {"Ag": 17.6, "C": 3.0, "O": 12.3}}, "structure": {"cell": {"a": 3.181, "b": 9.642, "c": 4.904, "beta": 93.62}, "sites": [["Ag", "4f", 0.236, 0.0716, 0.2007], ["C", "2e", 0.797, 0.25, 0.7148], ["O", "2e", 0.9738, 0.25, 0.9603], ["O", "4f", 0.2906, 0.6348, 0.4068]], "relaxed_in": "r²SCAN", "starting_structure": "a measured one from the Crystallography Open Database"}, "ground_state": {"method": "r²SCAN", "program": "our DFT code", "energy_above_hull_meV_per_atom": 0, "magnetic_order": "none"}, "run_times": {"this_property": ["Our DFT code, r²SCAN single point with Bader charges (12 atoms, 252 k-points): 13 s on 4 vCPUs (AMD EPYC)."]}}